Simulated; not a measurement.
{"material": "amorphous La₀.₈Y₀.₂O₁.₀₉N₀.₂₇ on monolayer MoSe₂", "family": "amorphous insulators on monolayer channels", "design": {"channel": "MoSe2", "host": "La", "guest": "Y", "share": 0.2, "nitrogen": 0.2}, "what": "one periodic stack of partly crystallised La₀.₈Y₀.₂O₁.₀₉N₀.₂₇ and monolayer MoSe₂, with two interfaces", "formula": "La36Mo12Y9H8N13O52Se24", "method": "A stack is periodic, with one perfect trigonal prismatic sheet of 12 formula units between the two faces of a film of the insulator. The film was melted and quenched alone by the learned potential PET-MAD, with every mass set to 25 u, and four hydrogens on each face, which extra anions balance (two H₂O in an oxide). Restraints kept it within 21 Å, the anions apart, and each hydrogen on an anion near its face. That potential, with D3's dispersion, laid the sheet on the film and set the stack's height. Then r²SCAN+rVV10 relaxed its atoms for up to about eight steps at Γ, and r²SCAN at one other k-point lined up the sheet and the film's middle by the potentials at their atoms. The insulator's edges are medians over 6 cells of the glass alone, which PET-MAD quenched and r²SCAN relaxed. They are from PBE0 with 1/ε∞ of exact exchange, in one snapshot of PET-MAD's zero-point and 300 K vibrations. The sheet is cut from the 2H crystal, as r²SCAN+rVV10 relaxes that. Its edges are the free sheet's in HSE06, each moved as spin–orbit coupling moves r²SCAN's. The code is our DFT code, but for the crystal, the spin–orbit shifts and the glass's ε∞, which are VASP's.", "check_against_measurements": {"summary": "This method failed its check, against 20 barriers for holes by photoemission on MoS₂ and WS₂ of one or more layers. A change of insulator was 1.31 eV off (root mean square), where 0.5 was allowed and predicting no change gives 1.28. The values were 1.0 eV off, and the worst, one each of TiO₂ and ZnO, 2.5 eV. Three changes of channel on silica were 0.95 eV off, against 0.57. Six conduction edges by internal photoemission were from 0.4 eV too low to 1.4 eV too high. These figures are from before hydrogen was tethered to the anions in the melt. The channel's gap, which the barrier for electrons subtracts, is unchecked, as are the density, the permittivity and the bonds.", "properties": {}}, "caveats": ["The barriers rest on the dipoles of the film's faces, which the potential and the assumed amount of hydrogen set, and the standard errors leave that out. The potential feels no long-range field, and nothing keeps a film unpolarised. So a stack's barriers are for the film's middle, between faces whose own can differ by 2 eV. An insulator that is grown on a sheet may meet it quite differently, and its screening of the sheet's gap isn't included.", "A stack has a gap if r²SCAN gives it over 0.3 eV at its one k-point. The others are averaged in, and the mean is unsound if they are the majority.", "By our own rule, a cell is partly crystallised if its cations' strongest Bragg peak is over half a perfect crystal's. Glassy ones have 0.15 to 0.4 of it, and some lie between.", "The hybrid's gaps of these glasses can miss those of real films by about 2 eV either way. Silica's is 9.9 eV against a measured 8.9 (Afanas'ev and Stesmans, 2000).", "The quick quench leaves defects in some films, such as molecules of water, or silicon with under four anions."], "this_stack": {"electron_barrier_ev": null, "hole_barrier_ev": null, "r2scan_gap_at_one_k_point_ev": 0.033}, "mean_of_all_stacks": {"electron_barrier_ev": null, "hole_barrier_ev": null, "percent_with_a_gap": 6.25}, "partly_crystallised": true, "strongest_bragg_peak_of_the_cations": 0.631, "closest_pair_across_without_hydrogen": {"atoms": "Se–O", "angstrom": 2.86}, "hydrogens_on_no_anion": 0, "oxygens_with_two_or_more_hydrogens": 0, "quench_ps": 15.3, "structure_from_learned_potential": {"lattice_angstrom": [[11.46, 0.0, 0.0], [-5.73, 9.924, 0.0], [0.0, 0.0, 25.821]], "sites_fractional": [["Mo", 0.1976, 0.6785, 0.0781], ["Se", 0.8647, 0.3469, 0.0137], ["Se", 0.8617, 0.344, 0.1429], ["Mo", 0.3634, 0.0117, 0.0774], ["Se", 0.0314, 0.68, 0.0157], ["Se", 0.0312, 0.6785, 0.1427], ["Mo", 0.1992, 0.1784, 0.0781], ["Se", 0.8677, 0.8457, 0.0141], ["Se", 0.8622, 0.8443, 0.1425], ["Mo", 0.3623, 0.5094, 0.0758], ["Se", 0.0329, 0.1828, 0.0163], ["Se", 0.0306, 0.1783, 0.1418], ["Mo", 0.5301, 0.8444, 0.0759], ["Se", 0.1941, 0.5113, 0.0132], ["Se", 0.1992, 0.5121, 0.1413], ["Mo", 0.5296, 0.3456, 0.0772], ["Se", 0.1972, 0.011, 0.014], ["Se", 0.1994, 0.0137, 0.1433], ["Mo", 0.6984, 0.678, 0.0766], ["Se", 0.3623, 0.342, 0.0124], ["Se", 0.3641, 0.3468, 0.1414], ["Mo", 0.864, 0.0114, 0.0781], ["Se", 0.5306, 0.6772, 0.0118], ["Se", 0.5298, 0.6754, 0.1375], ["Mo", 0.698, 0.1806, 0.0772], ["Se", 0.3621, 0.8446, 0.0127], ["Se", 0.3663, 0.8461, 0.1407], ["Mo", 0.8633, 0.5113, 0.0788], ["Se", 0.53, 0.1786, 0.0133], ["Se", 0.5302, 0.1785, 0.1407], ["Mo", 0.0323, 0.8468, 0.0793], ["Se", 0.6978, 0.5108, 0.0132], ["Se", 0.6956, 0.512, 0.1418], ["Mo", 0.0289, 0.347, 0.0789], ["Se", 0.6985, 0.0137, 0.0128], ["Se", 0.6952, 0.0113, 0.1404], ["O", 0.4912, 0.4142, 0.7333], ["O", 0.2728, 0.475, 0.5192], ["N", 0.2135, 0.584, 0.3536], ["La", 0.7414, 0.9586, 0.6496], ["O", 0.6427, 0.5949, 0.819], ["La", 0.2681, 0.6512, 0.2638], ["O", 0.2913, 0.4815, 0.6474], ["La", 0.3769, 0.3401, 0.5407], ["O", 0.7841, 0.0638, 0.7488], ["O", 0.5294, 0.8043, 0.2379], ["La", 0.6373, 0.111, 0.3775], ["Y", 0.843, 0.7048, 0.8573], ["N", 0.0857, 0.3048, 0.2752], ["O", 0.7021, 0.0103, 0.3068], ["O", 0.544, 0.9023, 0.8162], ["N", 0.7468, 0.7309, 0.7114], ["O", 0.1115, 0.9874, 0.3388], ["La", 0.0038, 0.8556, 0.7341], ["O", 0.1288, 0.2224, 0.3832], ["La", 0.7667, 0.6781, 0.4188], ["O", 0.4419, 0.3221, 0.3257], ["La", 0.3503, 0.6852, 0.5788], ["O", 0.4557, 0.6562, 0.7508], ["O", 0.7728, 0.443, 0.6813], ["O", 0.4112, 0.5764, 0.2803], ["La", 0.6023, 0.2895, 0.6207], ["O", 0.0765, 0.84, 0.6474], ["O", 0.0001, 0.4065, 0.6593], ["La", 0.4318, 0.6476, 0.4511], ["O", 0.8021, 0.4153, 0.5749], ["La", 0.7099, 0.6822, 0.5631], ["La", 0.765, 0.3277, 0.4943], ["La", 0.4186, 0.0051, 0.5053], ["N", 0.1783, 0.2138, 0.5895], ["O", 0.6917, 0.1331, 0.649], ["Y", 0.8161, 0.2827, 0.7071], ["N", 0.7574, 0.6661, 0.3222], ["La", 0.7772, 0.9884, 0.4807], ["O", 0.3952, 0.09, 0.3911], ["O", 0.269, 0.9527, 0.7598], ["O", 0.2151, 0.3486, 0.7443], ["O", 0.7018, 0.351, 0.3704], ["Y", 0.5135, 0.5851, 0.676], ["La", 0.6053, 0.7602, 0.3252], ["La", 0.0145, 0.1678, 0.7797], ["O", 0.9285, 0.7193, 0.5482], ["N", 0.926, 0.6379, 0.7902], ["O", 0.2063, 0.5767, 0.8078], ["La", 0.337, 0.7874, 0.779], ["La", 0.2924, 0.81, 0.3822], ["N", 0.3497, 0.8848, 0.293], ["O", 0.5638, 0.1846, 0.2755], ["La", 0.3362, 0.0936, 0.3032], ["Y", 0.5118, 0.3442, 0.4099], ["O", 0.057, 0.0774, 0.7068], ["La", 0.9086, 0.04, 0.9104], ["O", 0.8316, 0.9285, 0.5747], ["O", 0.5131, 0.5499, 0.3926], ["O", 0.2585, 0.7192, 0.6943], ["Y", 0.7223, 0.5287, 0.7482], ["N", 0.965, 0.9312, 0.827], ["O", 0.3162, 0.7577, 0.4849], ["O", 0.3943, 0.9011, 0.5869], ["N", 0.6384, 0.738, 0.4904], ["Y", 0.1784, 0.0667, 0.4251], ["La", 0.0802, 0.6901, 0.4925], ["La", 0.4374, 0.1862, 0.7624], ["O", 0.0017, 0.6908, 0.3906], ["La", 0.1998, 0.0357, 0.8627], ["La", 0.6849, 0.1238, 0.8251], ["N", 0.1837, 0.9341, 0.4887], ["N", 0.6378, 0.0928, 0.4666], ["O", 0.726, 0.8143, 0.8892], ["O", 0.3832, 0.1626, 0.6732], ["La", 0.9354, 0.0833, 0.3384], ["La", 0.9671, 0.4632, 0.3672], ["O", 0.5452, 0.4742, 0.6077], ["O", 0.6708, 0.4735, 0.4654], ["O", 0.9121, 0.5838, 0.9015], ["O", 0.1214, 0.598, 0.5736], ["La", 0.9782, 0.7591, 0.3066], ["Y", 0.2417, 0.2455, 0.6716], ["La", 0.6707, 0.4259, 0.2904], ["O", 0.9783, 0.3566, 0.764], ["Y", 0.557, 0.0021, 0.2514], ["La", 0.0774, 0.3015, 0.4569], ["O", 0.7986, 0.8971, 0.3947], ["La", 0.2963, 0.9248, 0.6585], ["Y", 0.1711, 0.4994, 0.7129], ["La", 0.0572, 0.9782, 0.5553], ["O", 0.1243, 0.1287, 0.9128], ["O", 0.8908, 0.1902, 0.8602], ["O", 0.6744, 0.2834, 0.7724], ["O", 0.498, 0.8284, 0.3894], ["N", 0.4591, 0.0885, 0.8664], ["O", 0.5074, 0.2238, 0.5414], ["La", 0.953, 0.5938, 0.6241], ["La", 0.6775, 0.8121, 0.7844], ["La", 0.0713, 0.3557, 0.5829], ["O", 0.8839, 0.2195, 0.3897], ["O", 0.3268, 0.2724, 0.4549], ["O", 0.5661, 0.754, 0.6223], ["La", 0.2944, 0.4126, 0.3363], ["O", 0.9896, 0.4648, 0.4577], ["La", 0.9881, 0.4929, 0.8303], ["O", 0.3069, 0.2293, 0.8171], ["N", 0.9268, 0.5338, 0.2804], ["O", 0.0186, 0.0699, 0.4766], ["La", 0.3894, 0.4635, 0.8035], ["O", 0.9131, 0.2292, 0.5201], ["H", 0.9302, 0.4927, 0.2456], ["H", 0.0136, 0.3295, 0.2663], ["H", 0.1067, 0.2808, 0.2396], ["H", 0.5302, 0.7335, 0.2182], ["H", 0.6484, 0.7655, 0.9113], ["H", 0.912, 0.5708, 0.9383], ["H", 0.4483, 0.0018, 0.8824], ["H", 0.4855, 0.1529, 0.8974]]}, "structure_after_r2scan": {"lattice_angstrom": [[11.46, 0.0, 0.0], [-5.73, 9.924, 0.0], [0.0, 0.0, 25.821]], "sites_fractional": [["Mo", 0.2255, 0.6655, 0.0819], ["Se", 0.8926, 0.3346, 0.017], ["Se", 0.89, 0.332, 0.1476], ["Mo", 0.3898, 0.9986, 0.0814], ["Se", 0.0592, 0.6664, 0.019], ["Se", 0.0588, 0.6665, 0.1464], ["Mo", 0.2263, 0.1643, 0.0816], ["Se", 0.8935, 0.8326, 0.0175], ["Se", 0.8915, 0.8324, 0.1461], ["Mo", 0.3934, 0.499, 0.081], ["Se", 0.0598, 0.1701, 0.0191], ["Se", 0.0587, 0.1651, 0.1458], ["Mo", 0.5584, 0.8287, 0.0808], ["Se", 0.2237, 0.4982, 0.0177], ["Se", 0.2265, 0.4984, 0.1458], ["Mo", 0.5572, 0.3322, 0.0817], ["Se", 0.2257, 0.9993, 0.0168], ["Se", 0.2266, 0.0002, 0.1471], ["Mo", 0.7238, 0.6654, 0.0813], ["Se", 0.3912, 0.3309, 0.0168], ["Se", 0.3915, 0.3327, 0.1463], ["Mo", 0.8918, 0.9994, 0.0817], ["Se", 0.5582, 0.6636, 0.0161], ["Se", 0.5583, 0.6641, 0.1452], ["Mo", 0.7273, 0.1691, 0.0812], ["Se", 0.3909, 0.8316, 0.0171], ["Se", 0.3936, 0.8326, 0.145], ["Mo", 0.8909, 0.4972, 0.0827], ["Se", 0.5578, 0.1658, 0.0173], ["Se", 0.5584, 0.1649, 0.1453], ["Mo", 0.0615, 0.8358, 0.0822], ["Se", 0.7247, 0.4981, 0.0179], ["Se", 0.7237, 0.4993, 0.1465], ["Mo", 0.0554, 0.3337, 0.0828], ["Se", 0.7244, 0.9999, 0.0174], ["Se", 0.7238, 0.999, 0.145], ["O", 0.4838, 0.421, 0.7325], ["O", 0.2662, 0.4801, 0.5177], ["N", 0.1998, 0.5888, 0.349], ["La", 0.7317, 0.9674, 0.648], ["O", 0.6344, 0.5992, 0.8184], ["La", 0.2243, 0.645, 0.2609], ["O", 0.2843, 0.493, 0.6458], ["La", 0.3727, 0.3457, 0.538], ["O", 0.7811, 0.0743, 0.7484], ["O", 0.557, 0.8048, 0.2365], ["La", 0.6276, 0.1148, 0.3726], ["Y", 0.8349, 0.7085, 0.8558], ["N", 0.0593, 0.3092, 0.2731], ["O", 0.6962, 0.0136, 0.3061], ["O", 0.5427, 0.9152, 0.8152], ["N", 0.7407, 0.7377, 0.7109], ["O", 0.1029, 0.9943, 0.336], ["La", 0.9915, 0.8609, 0.7295], ["O", 0.1267, 0.2366, 0.3801], ["La", 0.7617, 0.6779, 0.4203], ["O", 0.4341, 0.3268, 0.3184], ["La", 0.3442, 0.6914, 0.5776], ["O", 0.4495, 0.6657, 0.7495], ["O", 0.7664, 0.4498, 0.6805], ["O", 0.3783, 0.5764, 0.2653], ["La", 0.5936, 0.2961, 0.6205], ["O", 0.0667, 0.8469, 0.6438], ["O", 0.9918, 0.4096, 0.6587], ["La", 0.4209, 0.6471, 0.4502], ["O", 0.7924, 0.425, 0.5728], ["La", 0.7012, 0.6884, 0.563], ["La", 0.7544, 0.3289, 0.4938], ["La", 0.408, 0.0114, 0.501], ["N", 0.1726, 0.2191, 0.5872], ["O", 0.6768, 0.1369, 0.6508], ["Y", 0.8092, 0.2891, 0.7073], ["N", 0.7446, 0.6518, 0.3231], ["La", 0.7664, 0.9898, 0.479], ["O", 0.384, 0.0933, 0.387], ["O", 0.2636, 0.962, 0.7612], ["O", 0.2109, 0.3595, 0.7415], ["O", 0.6941, 0.3528, 0.3671], ["Y", 0.5057, 0.5919, 0.6755], ["La", 0.6038, 0.7643, 0.3263], ["La", 0.014, 0.1773, 0.779], ["O", 0.9185, 0.7263, 0.5432], ["N", 0.9189, 0.6448, 0.7902], ["O", 0.2038, 0.5847, 0.8082], ["La", 0.3341, 0.7968, 0.7783], ["La", 0.2874, 0.8133, 0.3805], ["N", 0.3382, 0.8816, 0.2884], ["O", 0.5596, 0.1757, 0.277], ["La", 0.3296, 0.0951, 0.2991], ["Y", 0.5001, 0.3505, 0.404], ["O", 0.0547, 0.0854, 0.7057], ["La", 0.9083, 0.0327, 0.9094], ["O", 0.8219, 0.9355, 0.5727], ["O", 0.4906, 0.5485, 0.3871], ["O", 0.2491, 0.7288, 0.6939], ["Y", 0.7151, 0.5339, 0.7478], ["N", 0.9514, 0.9384, 0.8261], ["O", 0.306, 0.7619, 0.4807], ["O", 0.3827, 0.907, 0.5837], ["N", 0.6287, 0.7393, 0.4895], ["Y", 0.1719, 0.0741, 0.4213], ["La", 0.0713, 0.6916, 0.4911], ["La", 0.4319, 0.1969, 0.7622], ["O", 0.9913, 0.693, 0.3936], ["La", 0.1912, 0.023, 0.8555], ["La", 0.6876, 0.1355, 0.8251], ["N", 0.1809, 0.9451, 0.4877], ["N", 0.6212, 0.0924, 0.4653], ["O", 0.7194, 0.8105, 0.8941], ["O", 0.3761, 0.1689, 0.6727], ["La", 0.9291, 0.0885, 0.3381], ["La", 0.9555, 0.4636, 0.3679], ["O", 0.5337, 0.4777, 0.6076], ["O", 0.6541, 0.4699, 0.4615], ["O", 0.9145, 0.6017, 0.9029], ["O", 0.1126, 0.6016, 0.572], ["La", 0.9682, 0.7593, 0.3091], ["Y", 0.2379, 0.255, 0.6697], ["La", 0.6646, 0.4266, 0.2867], ["O", 0.9711, 0.3644, 0.7644], ["Y", 0.5465, 0.9896, 0.2497], ["La", 0.0706, 0.3034, 0.4567], ["O", 0.7907, 0.895, 0.3899], ["La", 0.2888, 0.9328, 0.6563], ["Y", 0.1638, 0.5087, 0.7116], ["La", 0.0471, 0.9843, 0.5548], ["O", 0.1119, 0.0723, 0.9225], ["O", 0.8929, 0.1911, 0.8615], ["O", 0.6718, 0.2951, 0.7731], ["O", 0.4915, 0.8316, 0.3876], ["N", 0.4601, 0.1102, 0.8638], ["O", 0.5017, 0.2273, 0.5404], ["La", 0.9455, 0.5986, 0.623], ["La", 0.6729, 0.8216, 0.7837], ["La", 0.0645, 0.3617, 0.5817], ["O", 0.869, 0.2161, 0.3911], ["O", 0.3207, 0.2745, 0.4521], ["O", 0.558, 0.7613, 0.6225], ["La", 0.2861, 0.4221, 0.3287], ["O", 0.982, 0.4674, 0.4566], ["La", 0.9832, 0.5015, 0.83], ["O", 0.2864, 0.2292, 0.8169], ["N", 0.9327, 0.5482, 0.2757], ["O", 0.0083, 0.0693, 0.4718], ["La", 0.3819, 0.4727, 0.8022], ["O", 0.9016, 0.2295, 0.519], ["H", 0.9268, 0.4733, 0.2517], ["H", 0.9739, 0.3113, 0.2633], ["H", 0.0879, 0.2905, 0.2379], ["H", 0.4882, 0.708, 0.2359], ["H", 0.6375, 0.7584, 0.9134], ["H", 0.909, 0.5838, 0.9394], ["H", 0.4543, 0.0355, 0.8874], ["H", 0.4766, 0.1861, 0.889]]}, "definitions": "The barrier for holes is the channel's valence edge less the insulator's, and that for electrons is the insulator's conduction edge less the channel's. By our own rule, the glass's valence edge passes over one filled level for every 20 anions, which in oxides usually puts it 0.2 to 0.7 eV under the highest, and with nitrogen can put it further. Its conduction edge passes over up to as many empty levels that are spread over fewer than ten atoms.", "notes_on_the_results": {"why_null": "Most of this design's stacks have no gap, so charge can cross their interfaces and pin the line-up. The mean barriers are left null, as are those of each stack with no gap."}, "run_times": ["r²SCAN and HSE06 on the channel in our DFT code, 2 runs (3 to 12 atoms): 10 to 58 s each on 16 vCPUs (AMD EPYC).", "melt, quench and vibrations of the glass with PET-MAD, 6 runs (92 atoms): 670 to 2,050 s each on 4 vCPUs (AMD EPYC, Intel Xeon).", "r²SCAN relaxation of the glass in our DFT code, 6 runs (92 atoms): 387 to 1,083 s each on 16 vCPUs (AMD EPYC, Intel Xeon).", "levels of the glass in our DFT code, once with HSE06 and twice with dielectric-dependent PBE0, 6 runs (92 atoms): 293 to 588 s each on 16 vCPUs (AMD EPYC, Intel Xeon).", "melt and quench of the film with PET-MAD, 16 runs (118 atoms): 1,355 to 2,340 s each on 4 vCPUs (AMD EPYC).", "relaxation of the sheet on the film with PET-MAD and D3, 16 runs (154 atoms): 227 to 676 s each on 4 vCPUs (AMD EPYC, Intel Xeon).", "r²SCAN+rVV10 relaxation of the stack in our DFT code, 16 runs (154 atoms): 108 to 465 s each on 16 vCPUs (AMD EPYC, Intel Xeon)."]}